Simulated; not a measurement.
{"formula": "HfCrGa5", "space_group": "P4/mmm", "property": "orbital make-up of the electronic states", "method": {"name": "r²SCAN, with Löwdin's projections of the states", "program": "our DFT code", "known_error": "In our tests on 61 crystals, our DFT code and VASP agreed within 0.05 eV on a centre and 1 point on a share nine times in ten, but another choice of orbitals often changes a share by 10 to 60% of itself, and typically moves a centre by 0.1 eV, or by 0.3 for an early metal's d and 0.7 for a metal's p."}, "notes": ["Our DFT code projects the states on free atoms' orbitals, made orthogonal by Löwdin's method, and our own script averages over energy, so counts and shares are approximate.", "A shell's centre is the mean energy of the middle 80% of its filled states, over all its element's atoms, and its marks are the means around their 10% and 90% points. Its count includes its share of the bonds, so a formally empty shell has one too.", "Energies are from the Fermi level, and states are counted down to −17 eV. A shell may have gaps between its marks, so its centre is a mean and needn't be a level. Weight in a distant band can pull a mark far out, and the centre too.", "Densities of states are of both spins, and are converged to about 5%, except beside narrow peaks and in dips. Those at the Fermi level are averaged over about 0.1 eV, so beside a steep edge they take in its tail.", "The rest of the states lies in shells that aren't named, such as most elements' outer s, or in no orbital, as between the atoms. Most metals' empty p shells aren't projected on, so their neighbours' counts and shares take in part of that weight.", "These states are calculated without spin–orbit coupling, which would split Hf 5d.", "The remaining notes are on the crystal's structure and ground state.", "r²SCAN puts the magnetic metals Cr, Fe and Co too low in energy beside many of their compounds, so one that has been made can seem unstable, most of all where that element is among its competing phases.", "r²SCAN can give a metal moments that are too large, or that the real one lacks, and can choose the wrong order."], "caution": "The crystal's structure or ground state is in some doubt; see the notes after the results.", "structure": {"cell": {"a": 4.051, "c": 7.127}, "sites": [["Hf", "1a", 0, 0, 0], ["Cr", "1b", 0, 0, 0.5], ["Ga", "1c", 0.5, 0.5, 0], ["Ga", "4i", 0, 0.5, 0.2894]], "relaxed_in": "r²SCAN", "starting_structure": "a guess, made by putting other elements into a known structure and scaling its cell"}, "values": {"filled_shells": {"Hf 5d": {"electrons_per_atom": 3.3, "centre_eV": -3.11, "lower_mark_eV": -7.2, "upper_mark_eV": -0.7}, "Cr 3d": {"electrons_per_atom": 5.3, "centre_eV": -2.09, "lower_mark_eV": -4.5, "upper_mark_eV": -0.7}, "Ga 4s": {"electrons_per_atom": 1.0, "centre_eV": -6.82, "lower_mark_eV": -10.2, "upper_mark_eV": -2.8}, "Ga 4p": {"electrons_per_atom": 2.0, "centre_eV": -3.98, "lower_mark_eV": -8.8, "upper_mark_eV": -1.0}}, "states_at_the_fermi_level_per_eV_per_atom": 0.31, "mean_states_per_eV_per_atom_in_ranges_from_the_fermi_level": {"−1.5 to 0 eV": 0.42, "−0.3 to 0 eV": 0.34, "0 to 0.3 eV": 0.33, "0 to 1.5 eV": 0.44}, "shares_at_the_fermi_level_percent": {"Ga 4p": 42, "Cr 3d": 27, "Hf 5d": 20, "Ga 4s": 8, "the rest": 3}, "states_at_the_fermi_level_per_eV_per_atom_of_its_element": {"Hf 5d": 0.43, "Cr 3d": 0.59, "Ga 4s": 0.034, "Ga 4p": 0.18}}, "ground_state": {"method": "r²SCAN", "program": "our DFT code", "energy_above_hull_meV_per_atom": 57, "magnetic_order": "antiferromagnetic"}, "notes_on_the_results": {"notes": ["Within 1.5 eV of the Fermi level the density of states, per eV and atom and averaged over about 0.1 eV, is highest (0.74) at −1.45 eV. Within 1.5 eV of the Fermi level it is lowest (0.30) at +0.05 eV.", "The remaining notes are on the crystal's structure and ground state.", "Against the structure on which the magnetic orders were first compared, the lowest one's relaxation strains the crystal by up to 2.4%."]}, "run_times": {"this_property": ["Our DFT code, r²SCAN single point with density of states (14 atoms, 243 k-points, 1,280-point k-mesh for the density of states, spin-polarised): 31 s on 16 vCPUs (AMD EPYC)."]}}